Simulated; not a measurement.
{"material": "amorphous Ta₂O₅", "defect": "B in place of Ta", "method": "These results are calculated by density functional theory, in the hybrid HSE06 unless a key names another functional. The film is modelled by 6 periodic cells, with no surface, which were chosen from 8 for a low energy and a wide gap. First the learned potential PET-MAD-S 1.6 quenched them from the melt at about 70 K/ps, with springs to keep hot anions from pairing. r²SCAN then aged each by keeping whichever of over 100 local disturbances lowered it, and r²SCAN+rVV10 relaxed it to zero stress. Plain r²SCAN then relaxed its atoms once more. Each site is a random Ta atom of a cell. The film only relaxes about the defect, and isn't melted or annealed with it, so an impurity that was there during growth may be bonded otherwise. Our plane-wave PAW DFT code relaxed each charge at fixed volume and spin, first in r²SCAN (500 eV) from distorted starts and from the neighbouring charges' structures, and then in HSE06 (450 eV) from the best of those, at Γ. Spin–orbit coupling and zero-point motion are left out. Charged cells have Kumagai and Oba's correction, and vertical levels that of Gake et al., both in our own code, with the film's dielectric constants from perturbation theory in r²SCAN, at Γ in one to three of its cells.", "known_error": "In our tests, mostly on vacancies, H and main-group guests in oxides and nitrides, a site's thermodynamic level in HSE06 moved by 0.05 eV in VASP at the same structures (root mean square), by 0.2 in a cell four times as large, and by 0.2 with 60% more starts, which moved a mean of six sites by 0.1. Most hardly moved, and a few by 1 eV or more. Those starts moved HSE06's vertical levels by 0.4 eV, and formation energies in both HSE06 and r²SCAN by 0.2, apart from two sites in Si₃N₄. Where we compared them, HSE06's gaps of such cells lay from about 1.5 eV under measured ones (SiO₂ and AlN) to about 1 over (Nb₂O₅), so whether a level near an edge is in a real film's gap isn't settled.", "check_against_measurements": "In HSE06, eleven vertical levels in amorphous oxides were 0.9 eV from measured absorption, photoemission and detrapping energies (root mean square), which misses our bar of 0.6, though an absorption also has the attraction that these leave out. The error in a change was 1.2 eV, against 2.1 for predicting none. HSE06's thermodynamic levels in two silicate glasses failed against redox potentials in melts: under 80% of pairs were in order, and changes were worse than predicting none. A melt compensates each charge and these cells don't, and the errors follow the defect's charge, by about 1 eV for each unit.", "definitions": "A level is the Fermi level at which two relaxed charges are equal in energy, whatever barrier lies between them. A vertical level keeps the atoms of its first charge, and has no attraction between electron and hole. Each method's edges are its own highest filled and lowest empty levels of the same cell with nothing added. They can be tail states, and they and the film's own traps can lie on the miscoordinated atoms that a fast quench leaves. U is the level at which a charge gains an electron less that at which it loses one. It is given only at sites where every carrier is on or beside the defect, and the spin on the B changes in both steps with no bond between anions made or broken, so its mean needn't be the difference of the mean levels. A carrier counts as spread if under about half of it lies in a sphere of 15 atoms' volume. So small a cell can't hold a shallow, hydrogen-like state. A state with no unpaired electron is spin-restricted. Each method has its own state of each charge, which is the lowest that it found, except that one with a spread carrier has to be 0.7 eV lower to count, and one with a carrier trapped elsewhere 0.5 eV. Charges that weren't tried can be lower, as the film itself can trap further carriers. A bond is any contact within 0.45 Å of the covalent radii's sum that no third atom bridges at over 80°. Formation energies have the Fermi level at the method's own valence edge, and exchange atoms with α-rhombohedral B and bcc Ta. They leave out what the glass itself gained, where undoing the defect shows a gain. If the B held all the change, its formal valence would be the charge plus 5. An atom's spin or share is that in its Voronoi cell.", "charges_tried": ["0", "−1", "−2"], "site": "4 of 6", "place_angstrom": [6.42, 4.98, 0.48], "bonds_of_the_Ta_that_was_there_in_r2scan": "O at 1.87, O at 1.88, O at 1.90, O at 2.00, O at 2.00 Å", "the_host_cells_atoms_by_number_of_bonds_in_r2scan": {"O": {"2": 60, "3": 15}, "Ta": {"4": 1, "5": 14, "6": 14, "7": 1}}, "structure_before_relaxing_made_from_the_r2scan_host": {"lattice_angstrom": [[11.385, -0.149, 0.019], [-0.15, 11.592, -0.033], [0.018, -0.032, 11.585]], "positions_angstrom": {"O1": [10.08, 2.67, 7.03], "O2": [6.6, 0.81, 3.03], "O3": [1.36, 6.99, 7.25], "O4": [3.78, 0.42, 7.86], "O5": [0.48, 7.33, 9.8], "O6": [8.26, 4.22, 11.68], "O7": [0.49, 2.14, 9.58], "O8": [6.89, 9.37, 9.47], "O9": [7.6, 3.61, 7.08], "O10": [2.51, 10.36, 0.51], "O11": [4.69, 9.65, 7.81], "O12": [7.02, 8.35, 1.96], "O13": [11.04, 9.82, 5.12], "O14": [7.84, -1.3, 3.63], "O15": [6.18, 9.3, 5.57], "O16": [6.3, 3.47, 1.63], "O17": [4.39, 12.11, 4.33], "O18": [3.3, 6.65, 11.03], "O19": [7.62, 5.57, 5.23], "O20": [2.9, 8.93, 9.8], "O21": [3.16, 3.26, 3.51], "O22": [10.96, 4.2, 2.57], "O23": [5.86, 11.61, 6.14], "O24": [5.0, 9.76, 3.15], "O25": [5.49, 5.91, 6.39], "O26": [0.71, 3.21, 4.6], "O27": [2.99, 5.38, 8.45], "O28": [10.39, 6.23, 0.28], "O29": [1.05, 8.03, 0.74], "O30": [7.23, 1.32, 10.94], "O31": [9.91, 0.61, 10.91], "O32": [1.83, 5.92, 3.08], "O33": [3.13, 7.97, 2.15], "O34": [2.7, 1.44, 5.53], "O35": [10.83, 11.57, 8.2], "O36": [8.93, 3.02, 9.53], "O37": [5.44, 6.15, 1.56], "O38": [9.92, 4.56, 5.12], "O39": [10.57, 9.06, 7.38], "O40": [4.81, 8.71, 12.05], "O41": [4.74, -0.13, -0.85], "O42": [8.76, 2.34, 4.22], "O43": [1.4, 4.73, 10.34], "O44": [5.26, 4.44, 10.68], "O45": [5.44, 7.28, 4.06], "O46": [7.19, 8.03, 7.38], "O47": [10.53, 6.99, 5.65], "O48": [8.61, 5.39, 2.57], "O49": [8.7, 2.24, 1.59], "O50": [7.46, 10.57, 0.38], "O51": [10.63, 3.26, 0.09], "O52": [1.69, 3.47, 1.33], "O53": [5.51, 6.9, 9.08], "O54": [4.97, 2.94, 6.67], "O55": [10.93, 4.89, 8.23], "O56": [8.29, 5.77, 8.56], "O57": [1.56, 8.15, 4.63], "O58": [6.59, 11.63, 8.61], "O59": [1.82, 9.71, 7.11], "O60": [1.99, 11.42, 9.68], "O61": [3.05, 2.33, 10.8], "O62": [9.18, 7.98, 10.01], "O63": [1.12, 0.97, 0.16], "O64": [9.67, 8.7, 1.1], "O65": [7.14, 6.5, 11.04], "O66": [0.72, 9.73, 2.76], "O67": [3.63, 1.03, 1.75], "O68": [6.24, 3.42, 4.28], "O69": [1.26, 0.86, 3.19], "O70": [10.63, 0.6, 5.22], "O71": [8.32, 10.63, 6.8], "O72": [10.82, 6.96, 3.08], "O73": [11.19, 9.85, 10.6], "O74": [8.25, 7.74, 4.51], "O75": [9.77, 11.05, 2.4], "Ta76": [10.14, 10.75, 6.67], "Ta77": [4.39, 1.2, 6.33], "Ta78": [9.17, 4.08, 8.09], "Ta79": [6.02, 10.81, 4.24], "Ta80": [3.07, 0.58, 0.01], "Ta81": [1.41, 4.15, 3.03], "Ta82": [7.3, 2.46, 2.95], "Ta83": [11.18, 10.98, 3.55], "Ta84": [1.27, 3.03, 11.06], "Ta85": [6.26, 4.25, 5.96], "Ta86": [4.24, 5.78, 9.75], "Ta87": [8.92, 2.14, 11.29], "Ta88": [9.8, 4.78, 1.17], "Ta89": [3.02, 1.44, 3.56], "Ta90": [6.43, 11.18, 10.41], "Ta91": [1.08, 5.91, 8.8], "Ta92": [5.16, 7.96, 2.25], "Ta93": [10.33, 2.7, 5.2], "Ta94": [8.29, 9.75, 1.81], "Ta95": [1.19, 7.81, 2.8], "Ta96": [0.49, 8.29, 6.22], "Ta97": [10.72, 8.1, 11.14], "Ta98": [2.96, 10.22, 8.42], "Ta99": [6.54, 9.98, 7.49], "Ta100": [7.51, 7.32, 9.38], "Ta101": [2.94, 8.55, 11.71], "Ta102": [0.22, 0.26, 10.04], "Ta103": [6.63, 7.31, 5.51], "Ta104": [9.4, 6.22, 4.26], "B105": [6.42, 4.98, 0.48]}}, "gap_in_hse06_ev": 5.05, "gap_in_r2scan_ev": 3.94, "levels": [{"charges": "0/−1", "above_valence_edge_in_hse06_ev": 2.36, "below_conduction_edge_in_hse06_ev": 2.69, "above_valence_edge_in_r2scan_ev": 1.73, "notes_on_hse06": ["Here a carrier lies mainly on the film's atoms beyond the defect's first neighbours at charge −1, in a trap that the film has anyway or that the defect made."]}, {"charges": "−1/−2", "above_valence_edge_in_hse06_ev": 1.53, "below_conduction_edge_in_hse06_ev": 3.52, "above_valence_edge_in_r2scan_ev": 0.43, "notes_on_hse06": ["Here a carrier lies mainly on the film's atoms beyond the defect's first neighbours at charge −1, in a trap that the film has anyway or that the defect made."]}, {"charges": "0/−2", "above_valence_edge_in_hse06_ev": 1.95, "below_conduction_edge_in_hse06_ev": 3.1, "above_valence_edge_in_r2scan_ev": 1.08}], "states_in_hse06": [{"charge": "0", "unpaired_electrons": 0, "carriers": "on or beside the defect", "lowest_of_the_charges_tried_at_fermi_levels": "below 1.95 eV", "formation_energy_in_r2scan_ev": 6.33, "bonds_of_the_added_B": "O at 1.42, O at 1.46, O at 1.46, O at 1.64 Å", "new_bonds_between_anions": ["O6–O65 at 1.39 Å"], "other_minima": [{"uncorrected_energy_over_this_in_hse06_ev": 0.29, "unpaired_electrons": 0, "carriers": "some trapped elsewhere in the film"}], "unpaired_electrons_tried_in_either_method": [0, 2], "starts": {"HSE06": 3, "r²SCAN": 21}, "largest_force_ev_per_angstrom": 0.032, "relaxed_positions_of_atoms_that_moved_over_0.15_angstrom": {"O1": [9.82, 2.43, 7.01], "O2": [6.64, 1.05, 2.9], "O6": [7.52, 5.2, 11.81], "O9": [7.44, 3.73, 7.18], "O14": [7.85, -1.16, 3.54], "O16": [6.12, 3.82, 1.63], "O17": [4.46, 12.25, 4.26], "O22": [10.93, 4.35, 2.46], "O26": [0.47, 3.27, 4.56], "O27": [3.09, 5.3, 8.68], "O28": [10.14, 6.2, 0.31], "O36": [8.94, 3.24, 9.42], "O37": [5.5, 6.15, 1.4], "O38": [9.7, 4.49, 5.65], "O42": [8.84, 2.51, 3.89], "O44": [5.25, 4.6, 11.13], "O47": [10.61, 6.88, 5.76], "O48": [8.64, 5.26, 2.86], "O49": [8.48, 2.93, 1.19], "O51": [10.52, 3.36, 0.04], "O52": [1.56, 3.29, 1.4], "O53": [5.61, 6.87, 9.27], "O55": [11.09, 4.75, 8.17], "O56": [8.45, 5.87, 8.34], "O65": [7.53, 6.29, 10.94], "Ta78": [9.28, 4.16, 7.78], "Ta82": [7.18, 2.77, 2.8], "Ta86": [4.33, 5.77, 10.01], "Ta87": [9.0, 2.19, 10.98], "Ta88": [9.56, 4.75, 1.25], "Ta92": [5.21, 7.83, 2.14], "Ta93": [10.17, 2.57, 5.18], "Ta104": [9.37, 6.19, 4.46], "B105": [5.98, 4.93, 0.76]}}, {"charge": "−1", "unpaired_electrons": 1, "carriers": "some trapped elsewhere in the film", "formation_energy_in_r2scan_ev": 8.06, "correction_included_in_hse06_ev": 0.33, "bonds_of_the_added_B": "O at 1.35, O at 1.37, O at 1.41 Å", "atoms_with_most_spin": [{"atom": "O65", "spin": 0.86, "from_the_added_atom_angstrom": 3.2, "bonds": "Ta at 1.90 Å"}, {"atom": "O53", "spin": 0.12, "from_the_added_atom_angstrom": 3.8, "bonds": "Ta at 1.83, Ta at 2.05 Å"}], "other_minima": [{"uncorrected_energy_over_this_in_hse06_ev": 0.33, "unpaired_electrons": 1}, {"uncorrected_energy_over_this_in_hse06_ev": 1.05, "unpaired_electrons": 1, "carriers": "on or beside the defect"}], "unpaired_electrons_tried_in_either_method": [1], "starts": {"HSE06": 4, "r²SCAN": 18}, "largest_force_ev_per_angstrom": 0.023, "relaxed_positions_of_atoms_that_moved_over_0.15_angstrom": {"O1": [10.3, 2.84, 7.04], "O2": [6.4, 0.85, 3.11], "O3": [1.56, 6.9, 7.5], "O5": [0.6, 7.42, 9.95], "O6": [8.0, 4.1, 11.76], "O9": [7.9, 3.8, 7.12], "O12": [6.99, 8.33, 1.81], "O13": [11.01, 9.68, 5.17], "O14": [7.71, -1.26, 3.49], "O15": [6.09, 9.23, 5.47], "O17": [4.2, 11.94, 4.36], "O18": [2.96, 6.77, 10.87], "O22": [10.99, 4.45, 2.4], "O24": [4.93, 9.65, 3.01], "O26": [0.63, 3.15, 4.47], "O27": [3.4, 5.17, 9.14], "O28": [10.19, 6.25, 0.18], "O29": [0.95, 8.09, 0.86], "O30": [7.22, 1.34, 10.74], "O34": [2.86, 1.78, 5.53], "O36": [9.07, 3.15, 9.58], "O37": [4.98, 6.33, 0.87], "O38": [9.92, 4.47, 4.94], "O39": [10.62, 8.92, 7.44], "O40": [4.69, 8.83, 11.96], "O42": [8.8, 2.19, 4.16], "O43": [1.28, 4.74, 10.7], "O44": [5.71, 4.24, 11.05], "O45": [5.55, 7.13, 3.82], "O47": [10.62, 6.8, 5.79], "O49": [8.55, 2.0, 1.53], "O51": [10.48, 3.25, 0.19], "O52": [1.54, 3.2, 1.45], "O53": [5.78, 6.72, 9.5], "O54": [5.25, 2.86, 6.74], "O55": [11.29, 4.94, 8.58], "O56": [8.57, 5.9, 8.52], "O57": [1.59, 8.01, 4.78], "O58": [6.46, 11.63, 8.5], "O62": [9.28, 8.12, 9.92], "O65": [7.44, 6.89, 11.03], "O66": [0.9, 9.73, 2.93], "O68": [6.42, 3.43, 4.36], "O69": [1.27, 0.79, 3.36], "O72": [10.85, 7.06, 3.18], "O75": [9.8, 10.88, 2.5], "Ta76": [10.16, 10.6, 6.71], "Ta78": [9.56, 4.24, 8.22], "Ta79": [5.86, 10.72, 4.12], "Ta83": [11.19, 10.89, 3.67], "Ta85": [6.47, 4.24, 6.06], "Ta86": [4.62, 5.73, 10.52], "Ta88": [9.64, 4.85, 1.14], "Ta91": [1.56, 5.99, 9.25], "Ta92": [5.15, 7.8, 2.01], "Ta96": [0.59, 8.08, 6.4], "Ta100": [7.68, 7.44, 9.23], "B105": [6.61, 3.98, 0.44]}}, {"charge": "−2", "unpaired_electrons": 0, "lowest_of_the_charges_tried_at_fermi_levels": "above 1.95 eV", "formation_energy_in_r2scan_ev": 8.49, "correction_included_in_hse06_ev": 0.67, "bonds_of_the_added_B": "O at 1.35, O at 1.37, O at 1.40 Å", "other_minima": [{"uncorrected_energy_over_this_in_hse06_ev": 0.48, "unpaired_electrons": 0}], "unpaired_electrons_tried_in_either_method": [0], "starts": {"HSE06": 2, "r²SCAN": 14}, "largest_force_ev_per_angstrom": 0.021, "relaxed_positions_of_atoms_that_moved_over_0.15_angstrom": {"O2": [5.46, 0.99, 3.33], "O3": [1.55, 7.14, 7.4], "O6": [8.26, 3.96, 12.09], "O8": [6.92, 9.54, 9.2], "O9": [7.81, 3.78, 7.26], "O11": [4.63, 9.71, 7.68], "O12": [7.08, 8.51, 1.88], "O14": [7.35, -0.69, 3.22], "O15": [6.02, 9.21, 5.35], "O16": [6.63, 3.57, 2.7], "O17": [3.59, 11.08, 4.25], "O18": [3.02, 6.68, 10.49], "O20": [2.88, 9.06, 9.7], "O21": [3.09, 3.12, 3.5], "O23": [5.81, 11.56, 5.92], "O24": [4.93, 9.52, 2.74], "O27": [2.99, 5.12, 8.38], "O28": [10.24, 6.25, 0.25], "O30": [7.28, 1.39, 10.54], "O33": [3.19, 7.72, 1.94], "O34": [3.72, 1.73, 5.47], "O35": [10.67, 11.52, 8.26], "O36": [9.09, 3.27, 9.71], "O37": [5.8, 6.12, 1.14], "O40": [4.77, 8.44, 11.77], "O42": [8.84, 2.21, 4.2], "O43": [1.24, 4.7, 10.41], "O44": [5.42, 4.86, 10.75], "O45": [5.54, 7.11, 3.79], "O46": [7.11, 8.05, 7.21], "O47": [10.72, 6.93, 5.7], "O48": [8.77, 5.64, 2.66], "O49": [8.12, 1.55, 1.57], "O50": [7.36, 10.63, 0.15], "O51": [10.57, 3.09, 0.33], "O53": [5.53, 6.94, 8.89], "O54": [5.23, 3.24, 7.42], "O55": [11.14, 5.01, 8.23], "O56": [8.47, 5.94, 8.45], "O58": [6.35, 11.75, 8.28], "O59": [1.77, 9.87, 7.06], "O64": [9.59, 8.9, 1.04], "O65": [7.15, 6.51, 10.82], "O67": [3.56, 1.04, 1.6], "O68": [6.33, 2.6, 5.19], "O69": [1.48, 0.78, 3.42], "O72": [10.94, 6.98, 3.16], "O75": [9.77, 10.94, 2.63], "Ta77": [4.96, 1.46, 6.74], "Ta78": [9.42, 4.16, 8.22], "Ta79": [5.45, 10.67, 4.06], "Ta82": [7.16, 2.03, 3.22], "Ta83": [11.33, 10.92, 3.61], "Ta85": [6.41, 4.18, 6.16], "Ta86": [4.3, 5.77, 9.53], "Ta87": [8.78, 2.18, 11.49], "Ta89": [3.36, 1.23, 3.52], "Ta90": [6.42, 11.3, 10.15], "Ta91": [1.25, 6.0, 8.95], "Ta92": [5.25, 7.77, 1.97], "Ta94": [8.16, 10.0, 1.7], "Ta98": [2.94, 10.37, 8.35], "Ta99": [6.45, 10.01, 7.23], "Ta100": [7.56, 7.4, 9.16], "Ta101": [2.88, 8.51, 11.57], "Ta102": [0.08, 0.26, 10.09], "Ta103": [6.57, 7.21, 5.36], "B105": [6.18, 5.81, -0.11]}}]}